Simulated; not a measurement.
{"formula": "FeNi4Ir2", "space_group": "C2/m", "property": "magnetic moments under pressure", "method": {"name": "r²SCAN, from cells of slightly less and more volume with the shape and atoms relaxed, at 0 K", "program": "dft", "known_error": "In our tests of r²SCAN on three strongly magnetic metals, the net moment's fall with pressure was within 12% of the measured one in two of them, but three times too small in YFe₂, and in 29 crystals whose d ln m/d ln V was 1 or more, another meta-GGA found no magnetic order in half, and typically differed by a factor of two in the rest."}, "notes": ["The values leave out spin–orbit coupling.", "The remaining notes are on the crystal's structure and ground state.", "r²SCAN puts the magnetic metals Cr, Fe and Co too low in energy beside many of their compounds, so one that has been made can seem unstable, most of all where that element is among its competing phases.", "r²SCAN can give a metal moments that are too large, or that the real one lacks, and can choose the wrong order."], "values": {"log_moment_slope_with_log_volume": 1.25, "hydrostatic_bulk_modulus_GPa": 234}, "structure": {"cell": {"a": 8.074, "b": 3.64, "c": 5.772, "beta": 98.37}, "sites": [["Fe", "2a", 0, 0, 0], ["Ni", "4i", 0.142, 0, 0.4322], ["Ni", "4i", 0.4309, 0, 0.2939], ["Ir", "4i", 0.2859, 0, 0.8455]], "relaxed_in": "r²SCAN", "starting_structure": "a calculated one from the Alexandria database"}, "ground_state": {"method": "r²SCAN", "program": "dft", "energy_above_hull_meV_per_atom": 61, "magnetic_order": "ferromagnetic"}, "notes_on_the_results": {"notes": ["With 2% less and more volume (steps of 0.02 in ln V), and the shape and atoms relaxed, in the same magnetic order, the pressure changes by +4.88 and −4.48 GPa, which is a bulk modulus of 234 GPa. Each 1% of volume changes a by 0.35%, b by 0.31% and c by 0.33%, and the angles too.", "The integral of the spin density's size, which is 1.17 μB per atom, changes by −2.70% when squeezed and by +2.31% when stretched, so d ln m/d ln V is 1.25. The net moment changes by −0.180 and +0.150 μB per formula unit."]}, "run_times": {"this_property": ["r²SCAN relaxation in a fixed cell, 9 runs (7 atoms, 1,296 k-points, spin-polarised): from 30 s (3 steps) to 1.7 min (4 steps) on 16 vCPUs, summing to 7.3 min."]}}